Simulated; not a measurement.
{"formula": "Mg2NiO4", "space_group": "Imma", "property": "band gap under pressure", "method": {"name": "r²SCAN+U (U = 2.4 eV on Ni), from cells of slightly less and more volume with the shape and atoms relaxed, at 0 K", "program": "dft", "known_error": "In our tests of r²SCAN on nine mostly stiff crystals without moments, the gap's dE/d ln V was on average 1.0 eV from the measured one and its dE/dP 7 meV per GPa, though a soft crystal's error per GPa can be many times that."}, "notes": ["The remaining notes are on the crystal's structure and ground state.", "In a compound of low-spin Fe, Co or Ni without moments, the gap in r²SCAN+U can be too wide as well as too narrow."], "caution": "Some of these results are doubtful; see the notes after them.", "structure": {"cell": {"a": 5.778, "b": 5.806, "c": 8.367}, "sites": [["Mg", "4a", 0, 0, 0], ["Mg", "4e", 0, 0.25, 0.6069], ["Ni", "4c", 0.25, 0.25, 0.25], ["O", "8h", 0, 0.0339, 0.2494], ["O", "8i", 0.2349, 0.25, 0.0271]], "relaxed_in": "r²SCAN+U (U = 2.4 eV on Ni)", "starting_structure": "a guess, made by putting other elements into another crystal's structure, and relaxing or resizing it with learned potentials"}, "values": {"gap_slope_with_pressure_meV_per_GPa": -0.1, "gap_slope_with_log_volume_eV": 0.02, "least_direct_gap_slope_with_log_volume_eV": -0.67, "hydrostatic_bulk_modulus_GPa": 160}, "ground_state": {"method": "r²SCAN+U", "program": "dft", "energy_above_hull_meV_per_atom": 95, "band_gap_eV": 0.76, "magnetic_order": "none"}, "notes_on_the_results": {"notes": ["With 2% less and more volume (steps of 0.02 in ln V), and the shape and atoms relaxed, the pressure changes by +3.35 and −3.06 GPa, which is a bulk modulus of 160 GPa. Each 1% of volume changes a by 0.31%, b by 0.39% and c by 0.30%.", "The r²SCAN+U gap changes by +1 meV when squeezed and by +1 meV when stretched, so dE/d ln V is 0.02 eV and dE/dP is −0.1 meV per GPa. The two sides differ, so that slope is rough.", "The least direct gap changes by +14 meV when squeezed and by −12 meV when stretched, so its dE/d ln V is −0.67 eV and its dE/dP is 4.2 meV per GPa.", "A slope of under 1 eV in the volume is within the method's error, so even its sign is unsure."]}, "run_times": {"this_property": ["r²SCAN+U relaxation in a fixed cell, 6 runs (14 atoms, 300 k-points): from 10 s to 15 s (both of those: 3 steps) on 16 vCPUs (AMD EPYC), summing to 71 s.", "r²SCAN+U single point with band energies (14 atoms, 300 k-points, bands at 57 k-points): 17 s on 4 vCPUs (AMD EPYC).", "r²SCAN+U single point with band energies, 2 runs (14 atoms, 300 k-points, bands at 57 k-points): 7 to 8 s each on 16 vCPUs (AMD EPYC).", "Together these used 24 vCPU-minutes."]}}